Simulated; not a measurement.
{"formula": "KPaO2Se", "space_group": "P4mm", "property": "relaxed structure and formation energy", "method": {"name": "r²SCAN", "program": "dft", "known_error": "On compounds of Pa to Cm in our tests, with or without rVV10, it missed over 50 measured formation enthalpies by 0.07 to 0.08 eV per atom and 147 volumes by 2.2% on average. Its competing phases and elements may have used any of our builds. Put on one zero, their energies agreed within 0.13 meV per atom in nine of ten, but about one magnetic run in fifty ended in another state."}, "notes": ["A learned potential took the relaxation's first steps, and DFT finished it. No distortion of lower symmetry was looked for, except any that an order of spins or orbitals brings, so the crystal may be unstable against one.", "The values with spin–orbit coupling rest on a further run, with no atom moved. All the others leave it out. With Pa to Cm we haven't tested the coupling's effect on the formation energy against measurement, and it can differ much between functionals and between programs.", "The hull is built from a list of measured and predicted phases of these elements, in the same method. Most of those were relaxed by a learned potential and then loosely by DFT, which in a few left the potential's cell as it was.", "In our tests the cohesive energies of Th to Cm missed by up to 1 eV per atom.", "Our list of phases has no other structure of this formula, so none was compared.", "Few compounds of Pa have been made, so a missing competing phase is likelier than usual.", "Protactinium has no stable isotope, so this crystal is radioactive.", "Where empty 5f levels set the gap, that in r²SCAN can be far narrower than a hybrid functional's, and we haven't tested it against measurement.", "With spin–orbit coupling a gap in r²SCAN is usually too narrow, so it needn't be nearer the real one than the gap without."], "structure": {"cell": {"a": 4.304, "c": 5.74}, "sites": [["K", "1a", 0, 0, 0], ["Pa", "1b", 0.5, 0.5, 0.3869], ["O", "2c", 0.5, 0, 0.3571], ["Se", "1b", 0.5, 0.5, 0.8764]], "relaxed_in": "r²SCAN", "before_relaxation": {"source": "a calculated one from the Alexandria database", "space_group": "P4mm", "cell": {"a": 4.332, "c": 5.767}, "sites": [["K", "1a", 0, 0, 0], ["Pa", "1b", 0.5, 0.5, 0.3977], ["O", "2c", 0.5, 0, 0.372], ["Se", "1b", 0.5, 0.5, 0.8886]]}}, "values": {"formation_energy_eV_per_atom": -2.792, "energy_above_hull_meV_per_atom": 62, "cohesive_energy_eV_per_atom": 5.88, "band_gap_eV": 1.96, "gap_is_direct": false, "least_direct_gap_eV": 2.13, "density_g_per_cm3": 5.95, "volume_Å3_per_atom": 21.27, "magnetic_order": "none", "formation_energy_with_spin_orbit_eV_per_atom": -2.81, "band_gap_with_spin_orbit_eV": 1.56, "least_direct_gap_with_spin_orbit_eV": 1.92, "dimensions_of_bonding": 3, "is_polar": true, "nearest_neighbours_Å": {"Pa–O": 2.16, "Pa–Se": 2.81, "K–O": 2.97}, "neighbours": {"K": "4 O at 2.97 Å and 4 Se at 3.13 Å", "Pa": "4 O at 2.16 Å and 2 Se at 2.81 and 2.93 Å [PaO₄Se₂ octahedron, angles 85 to 95°]", "O": "2 Pa at 2.16 Å (171° apart) and 2 K at 2.97 Å", "Se": "2 Pa at 2.81 and 2.93 Å and 4 K at 3.13 Å"}, "shortest_distances_of_other_pairs_Å": {"K–Pa": 3.77}, "lowest_mixture_of_other_formulas": [{"formula": "K2Pa4O11", "space_group": "R-3c", "share_of_atoms": 0.425, "formation_energy_eV_per_atom": -3.594, "structure_is_by_analogy": true}, {"formula": "K3PaSe4", "space_group": "P2/c", "share_of_atoms": 0.4, "formation_energy_eV_per_atom": -1.633, "structure_is_by_analogy": true}, {"formula": "Pa2O5", "space_group": "R-3m", "share_of_atoms": 0.175, "formation_energy_eV_per_atom": -3.848, "structure_is_from": "our own calculations"}], "energy_above_that_mixture_meV_per_atom": 62}, "notes_on_the_results": {"notes": ["Through its 4 O and 2 Se, Pa shares corners with 6 Pa (Pa–O/Se–Pa 171 to 180°). That count leaves out K.", "The formation energy is relative to bcc K, tetragonal Pa, O₂ molecules and trigonal Se.", "No moments survive from a start with parallel spins.", "The band gap is indirect, from Γ to A. The least direct gap lies at Γ."]}, "run_times": {"relaxation_and_ground_state": ["The learned potential PET-MAD, first guess at the structure, which DFT may not use (5 atoms): 10 s on 4 vCPUs (AMD EPYC).", "r²SCAN single point, 3 runs (5 atoms): from 6 s (64 k-points) to 12 s (360 k-points) on 4 vCPUs (Intel Xeon), summing to 28 s.", "r²SCAN relaxation (5 atoms, 96 k-points, 6 steps): 13 s on 4 vCPUs (Intel Xeon).", "r²SCAN single point with band energies, 2 runs (5 atoms, 96 k-points): 7 s (bands at 79 k-points) and 7 s (bands at 6 k-points) on 4 vCPUs.", "r²SCAN+SOC single point with band energies (5 atoms, 64 k-points, bands at 12 k-points): 12 s on 4 vCPUs (Intel Xeon).", "r²SCAN+SOC single point with band energies (5 atoms, 64 k-points, with a search for the band edges over many further k-points): 6 s on 16 vCPUs (AMD EPYC).", "Together these used 6.7 vCPU-minutes."]}}